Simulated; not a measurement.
{"formula": "Sr3PdPt8", "space_group": "R-3m", "property": "optical response and colour of a metal", "method": {"name": "r²SCAN", "program": "dft", "known_error": "In our tests on 21 metals, its reflectance near 633 nm missed the measured one by 4 percentage points in the median, but by 19 to 28 in copper, TiN and AuAl₂, and in an earlier test by 38 in VN."}, "notes": ["The spectrum is that of independent particles, without local fields or spin–orbit coupling. The free electrons' damping isn't calculated, but taken as 0.1 eV. The transitions between bands are smeared by 0.1 eV, and their lifetimes, which would smooth peaks and dips, are left out.", "A reflectance is a flat surface's at normal incidence, and the colour is that of its mirror reflection in daylight. They and ε are means over polarisations. The film is free-standing and has that mean ε, and the sunlight is AM1.5G. The sphere is far smaller than the wavelength, and a value for a range is a mean over photon energy.", "The lowest plasmon is taken as the first energy at which ε₁ rises through zero with an ε₂ under 2, or under 5 if that zero is sharp."], "structure": {"cell": {"a": 5.484, "c": 26.683}, "sites": [["Sr", "3a", 0, 0, 0], ["Sr", "6c", 0, 0, 0.1404], ["Pd", "3b", 0, 0, 0.5], ["Pt", "6c", 0, 0, 0.3324], ["Pt", "18h", 0.1658, 0.8342, 0.2512]], "relaxed_in": "r²SCAN", "starting_structure": "a calculated one from the Open Quantum Materials Database"}, "values": {"unscreened_plasma_energy_of_free_electrons_eV": 3.24, "least_unscreened_plasma_energy_over_polarisations_eV": 2.35, "polarisation_of_plasmon_and_onset": "across c", "lowest_plasmon_eV": null, "interband_onset_eV": null, "reflectance_percent": {"450 nm": 54, "550 nm": 60, "633 nm": 63, "650 nm": 64}, "permittivity_at_633_nm": {"ε1": -8.2, "ε2": 23}, "interband_ε2": {"0.5 eV": 61, "0.75 eV": 40, "1 eV": 37, "1.25 eV": 32, "1.5 eV": 36, "2 eV": 22, "3 eV": 10, "5 eV": 5.4}, "plasmonic_quality_−ε1/ε2_at_633_nm": 0.36, "colour_CIELAB": {"L*": 82, "a*": -1, "b*": 5, "C*": 5}, "sunlight_absorbed_by_an_opaque_piece_percent": 38, "daylight_through_a_10_nm_film_percent": 23, "width_of_hyperbolic_range_eV": 0.0, "absorption_of_a_small_sphere_in_water_um2_per_um3": {"400 to 700 nm": 18, "700 to 1350 nm": 4.0}, "mean_interband_ε2_from_800_to_2500_nm": 38}, "ground_state": {"method": "r²SCAN", "program": "dft", "energy_above_hull_meV_per_atom": 37, "magnetic_order": "none"}, "notes_on_the_results": {"notes": ["The free electrons' plasma energy is 3.24 eV (3.6 across c and 2.3 along c). The plasmon is given for light polarised across c, where the crystal conducts best. That polarisation's ε₁ first rises through zero at 6.17 eV, but with an ε₂ of 3.7 that is too damped to count as a plasmon. With such a loss a zero counts only if its width is under a fifth of its energy, and this one's width is 2.44 eV. That polarisation has no plasmon up to 24 eV.", "For light polarised across c, the ε₂ of the transitions between bands is already over 1 at 0.3 eV, the lowest energy that is looked at, so no onset is given.", "At 633 nm, depending on the polarisation, it reflects 60% across c and 67% along c, a contrast of 7 points.", "The absorption of a small sphere of it in water has no strong, clear peak between 0.5 and 5 eV, but rises to 83 μm² per μm³ by 5 eV. The sphere's plasmon needs ε₁ near −3.5 and a small ε₂.", "From 0.68 eV to 1.62 eV, ε₁ is negative for one polarisation and positive for another, and that is the widest of several such stretches. But to count as hyperbolic it has to be larger in size than ε₂ in both, and no such range is 0.05 eV wide. Within that stretch it comes nearest at 1.24 eV, where ε is −10 + 33i across c and 21 + 34i along c."]}, "run_times": {"this_property": ["r²SCAN single point with independent-particle optics (12 atoms, 256 k-points, 225 bands, k·p interpolation between the k-points): 2.2 min on 4 vCPUs (AMD EPYC)."]}}